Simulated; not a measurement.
{"formula": "CrO2", "space_group": "P4_2/mnm", "property": "relaxed structure and ground state", "method": {"name": "rev-vdW-DF2", "program": "VASP 6.6.1", "in_general": "The crystal is relaxed with density functional theory in VASP, a plane-wave PAW code, using rev-vdW-DF2, a nonlocal van der Waals functional, with spin. DFT starts from a learned potential's guess (PET-MAD or PET-OMat) where that lies near the starting structure, and from the starting structure too where the guess goes far. A few collinear magnetic orders are tried wherever a moment survives, and the relaxation keeps the starting symmetry unless such an order lowers it. All this is at 0 K, for perfectly ordered crystals, without zero-point energy, spin–orbit coupling or a Hubbard U. VASP gives the energies, forces and stresses, and our own optimiser moves the atoms and the cell, with the stress corrected for the finite cutoff.", "caveats": ["This functional's exchange is a GGA's, which makes a magnetic insulator's gap far too narrow, or closes it. In our test rev-vdW-DF2 gave NiCl₂ 1.0 eV, where HSE06 gave 4.2.", "The ground state's runs didn't search the filling of the open d or f shell, so a state of lower energy, perhaps with a gap, may have been missed."]}, "notes": ["This functional's exchange is a GGA's, which makes a magnetic insulator's gap far too narrow, or closes it. In our test rev-vdW-DF2 gave NiCl₂ 1.0 eV, where HSE06 gave 4.2."], "values": {"volume_Å3_per_atom": 9.47, "density_g_per_cm3": 4.91, "formation_energy_eV_per_atom": -2.073, "band_gap_eV": 0.0, "magnetic_order": "ferromagnetic", "net_spin_moment_μB_per_formula_unit": 2.0, "largest_atomic_spin_moment_μB": 1.73}, "structure": {"cell": {"a": 4.418, "c": 2.91}, "sites": [["Cr", "2a", 0, 0, 0], ["O", "4f", 0.3032, 0.3032, 0]], "relaxed_in": "rev-vdW-DF2", "starting_structure": "a measured one from the Crystallography Open Database", "before_relaxation": {"space_group": "P4_2/mnm", "cell": {"a": 4.421, "c": 2.917}, "sites": [["Cr", "2a", 0, 0, 0], ["O", "4f", 0.301, 0.301, 0]]}}, "measured": ["Measured at an unlisted temperature: a = 4.421 Å and c = 2.917 Å (Baur and Khan, Acta Crystallographica B, 1971; COD 9007540). The relaxed volume is 0.4% smaller. In the measured cell, the relaxed fractional coordinates put every atom within 0.02 Å of its measured place."], "notes_on_the_results": {"notes": ["Relaxed CrO₂: space group P4_2/mnm, 6 atoms in the primitive cell, 9.47 Å³ per atom, 4.91 g/cm³", "Neighbours: Cr has 6 O (2 at 1.89 and 4 at 1.91 Å) [CrO₆ octahedron, angles 80 to 100°]. O has 3 Cr (1 at 1.89 and 2 at 1.91 Å). The shortest Cr–Cr distance is 2.91 Å.", "Formation energy: −2.073 eV per atom, from antiferromagnetic bcc Cr (space group Im-3m) and O₂ molecules.", "Magnetism: ferromagnetic, with a net moment of 2.00 μB per formula unit (μ₀M = 0.821 T). The moments within atomic spheres, whose radii are about 0.4 of each atom's shortest bond and so grow with it, are Cr 1.73, O −0.06 μB.", "This is the lowest state found from 16 collinear starts. On the structure relaxed from parallel spins, rougher runs with fewer k-points give the states these energies in meV per Cr, by the share of Cr–Cr pairs that are opposed: parallel, 0; none at 2.91 Å, 1/4 at 3.45 Å and half at 4.42 Å, +28; none at 2.91 Å, half at 3.45 Å and half at 4.42 Å, +51; half at 2.91 Å, 1/4 at 3.45 Å and none at 4.42 Å, +56; all at 2.91 Å, half at 3.45 Å and half at 4.42 Å, +129. With each relaxed and with the full k-points, the best other state lies 27 meV per Cr higher. The best other state turns over less often than the simplest orders do, as with two layers up and two down, or unevenly, as with one spin in four. The lowest of those simplest orders lies at +102 meV per Cr with the full k-points. The list leaves out further states, from +112 up.", "Band gap (rev-vdW-DF2): none, so it is a metal. Its electrons could fill whole bands, but these overlap the next by at least 1.19 eV. The density of states at the Fermi level, averaged over about 0.1 eV, is 0.23 per eV per atom. Its spin polarisation is 100%, in favour of the majority spin. It is a half-metal: the minority spin has a gap of 1.58 eV, with the Fermi level 0.97 eV above the gap's lower edge."]}, "run_times": {"this_calculation": ["VASP, rev-vdW-DF2 single point, 22 runs: from 17 s (6 atoms, 216 k-points, light settings) to 6.1 min (12 atoms, 420 k-points, spin-polarised) on 16 vCPUs, summing to 31 min.", "VASP, rev-vdW-DF2 single point, 5 runs (24 atoms, spin-polarised): from 2.0 min (72 k-points, light settings) to 22 min (256 k-points) on 32 vCPUs (AMD EPYC), summing to 40 min.", "The learned potential PET-OMat, finite-difference Hessian to precondition DFT's relaxation, 6 runs: from 11 s (12 atoms) to 15 s (24 atoms) on 4 vCPUs (AMD EPYC), summing to 79 s.", "VASP, rev-vdW-DF2 relaxation, 4 runs (spin-polarised): from 2.2 min (6 atoms, 320 k-points, 4 steps) to 15 min (12 atoms, 192 k-points, 5 steps) on 16 vCPUs, summing to 34 min.", "VASP, rev-vdW-DF2 relaxation, 2 runs (24 atoms, spin-polarised): 12 min (80 k-points, 4 steps) and 13 min (100 k-points, 5 steps) on 32 vCPUs (AMD EPYC).", "VASP, rev-vdW-DF2 single point with band energies (6 atoms, 1,024 k-points, bands at 213 k-points, spin-polarised): 2.9 min on 16 vCPUs (AMD EPYC).", "Together these used 53 vCPU-hours."]}}